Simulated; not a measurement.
{"formula": "YCuSe2", "space_group": "Pnma", "property": "spin–orbit splittings at the band edges", "method": {"name": "r²SCAN with spin–orbit coupling", "program": "dft", "known_error": "In our tests on 11 semiconductors with no atom heavier than tellurium, r²SCAN's split-off energies were typically 5% under the measured ones (in Carrier and Wei, arXiv:cond-mat/0403409), while its gaps are usually too narrow, and its spin splittings have had only one test against measurement (Sakano et al., arXiv:1205.3005)."}, "notes": ["The bands, and so the gap, were made self-consistent with spin–orbit coupling, with no atom moved.", "The crystal has an inversion, which with time reversal keeps every level twofold, so no band's spins are split.", "Coordinates of k are in the reciprocal axes of the conventional cell.", "The remaining notes are on the crystal's structure and ground state.", "r²SCAN puts Cu's and Ag's filled d levels too high, so such a compound's gap is typically 0.6 to 1.1 eV too narrow, and can close."], "caution": "Some of these results are doubtful; see the notes after them.", "structure": {"cell": {"a": 14.009, "b": 4.103, "c": 6.534}, "sites": [["Y", "4c", 0.1318, 0.25, 0.0083], ["Cu", "4c", 0.4569, 0.25, 0.872], ["Se", "4c", 0.295, 0.25, 0.7476], ["Se", "4c", 0.4573, 0.25, 0.2513]], "relaxed_in": "r²SCAN", "starting_structure": "a calculated one from the Alexandria database"}, "values": {"r²SCAN_gap_without_the_coupling_eV": 1.58, "r²SCAN_gap_with_the_coupling_eV": 1.53, "valence_top_at": "Γ", "conduction_bottom_at": "near k = (0.01, 0, 0.31)", "valence_spin_splitting_meV": 0, "valence_spin_splitting_coefficient_α_eV_Å": 0, "conduction_spin_splitting_meV": 0, "conduction_spin_splitting_coefficient_α_eV_Å": 0}, "ground_state": {"method": "r²SCAN", "program": "dft", "energy_above_hull_meV_per_atom": 13, "magnetic_order": "none"}, "notes_on_the_results": {"notes": ["Without the coupling, the valence edge at Γ has three levels within 75 meV. With it, the second pair of levels there lies 57 meV lower than the first, and the third 243 meV lower. The closest fit to one threefold level has a split-off energy of 207 meV. That doesn't count as a value, since without the coupling another level lies only 174 meV beyond them, and may be among those pairs.", "Without the coupling, the conduction edge isn't a threefold level that lies clear of the other bands, so it gets no split-off energy.", "The remaining notes are on the crystal's structure and ground state.", "Another structure of this formula, one built by analogy with a form of CuScSe₂, in space group C2/m, lies 10 meV per atom below the crystal."]}, "run_times": {"this_property": ["r²SCAN+SOC single point with band energies (16 atoms, 24 k-points, with a search for the band edges over many further k-points): 40 s on 16 vCPUs (Intel Xeon)."]}}